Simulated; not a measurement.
{"material": "monolayer PdSe₂ on Ti₃C₂Cl₂", "family": "contacts to monolayer semiconductors", "design": {"channel": "PdSe2", "contact": "Ti3C2Cl2", "face": null}, "system": "monolayer PdSe₂ on Ti₃C₂Cl₂", "channel": "PdSe₂", "contact": "Ti₃C₂Cl₂", "contact_structure": "chlorine-ended MXene", "contact_face": "(0001)", "method": "One unstrained sheet on a slab of the contact, relaxed in r²SCAN+rVV10 by our DFT code, with 0.1 eV of Gaussian smearing, from a structure that the learned potential PET-MAD had chosen and relaxed. The free sheet's HSE06 band edges, with spin–orbit shifts from r²SCAN in VASP, are placed by the electrostatic potential at the sheet's innermost atoms. The values are the cells' weighted mean.", "check_against_measurements": {"summary": "Against published spectra of 18 monolayers on clean conductors (such as those of Bruix et al.), hole barriers were 0.20 eV off (root mean square, and 0.64 at worst), and the change from one channel to another 0.13 eV off, while three monolayer transistors' electron barriers (Xing et al. and Liu et al.) were 0.16 to 0.63 eV under the calculated ones. The change from one contact to another is much less sure: in those spectra it was 0.23 eV off, no better than predicting no change (0.20), and in devices, mostly of thicker flakes that were calculated as one sheet, it was 0.34 eV off against 0.42, a gain that rests on one laboratory's series, with only 5 of 14 large calculated changes measured at half their size or more. One more measured contact gave no result, as its relaxation didn't settle. A later comparison, with one spectrum each of MoSSe, WSSe, PtTe₂, phosphorene, arsenene and PbI₂ (such as that of Sakano et al.), was worse: their hole barriers were 0.38 eV off (0.73 for phosphorene), and a change of channel 0.41 eV, against 0.73 for predicting none. Beyond those, only the dichalcogenides of Mo and W, PtSe₂, InSe and GaSe were compared. The other properties, the metallic compounds and most of the other contacts weren't.", "properties": {"electron barrier": {"bar": "missed, with an error of 0.23 eV in a change of contact in spectra, against 0.20 for predicting no change, though it met the bar in devices and, over all the spectra, for a change of channel", "least_change_taken_as_resolved": "0.45 eV"}, "hole barrier": {"bar": "missed, with an error of 0.23 eV in a change of contact in spectra, against 0.20 for predicting no change, though it met the bar in devices and, over all the spectra, for a change of channel", "least_change_taken_as_resolved": "0.45 eV"}}, "failed": {"a barrier's change between two contacts, against spectra": "an error in a change of 0.23 eV, against a bar of 0.40 and 0.20 for predicting no change, though it beat that against devices"}}, "limits": "This is an ideal, clean and static contact to an undoped sheet, unlike a metal that is evaporated straight onto one. The free sheet's edges are moved rigidly, which leaves out the contact's screening of the gap and the mixing of their states. Barriers read from transistors can be far lower. Only pure Fe, Co and Ni have spin, and no charge density wave is looked for, though a contact's free top layer can relax into one. The sheet can shift one thin slab's work function by up to about 0.3 eV.", "definitions": "The electron barrier is the sheet's conduction edge less the Fermi level, and the hole barrier the Fermi level less its valence edge. The spacing is between the two facing planes of atoms. The work of separation parts the two without letting either relax.", "free_sheet": {"structure": "pentagonal", "lattice_A": [5.642, 5.847], "ionisation_energy_eV": 5.971, "electron_affinity_eV": 3.726}, "values": {"electron_barrier_eV": 0.909, "hole_barrier_eV": 1.336, "work_function_of_slab_underside_eV": 4.564, "vacuum_level_change_on_adding_sheet_eV": 0.091, "rigid_work_of_separation_J_per_m2": 0.231, "spacing_between_outer_planes_A": 3.28}, "cells": [{"contact_thickness": "1 layer", "contact_strains": [0.0311, -0.0217], "area_A2": 131.93, "weight": 1, "values": {"electron_barrier_eV": 0.909, "hole_barrier_eV": 1.336, "work_function_of_slab_underside_eV": 4.564, "vacuum_level_change_on_adding_sheet_eV": 0.091, "rigid_work_of_separation_J_per_m2": 0.231, "spacing_between_outer_planes_A": 3.28}, "largest_force_eV_per_A": 0.008, "structure_from_learned_potential": {"cell_A": [[11.283, 0.0, 0.0], [0.0, 11.693, 0.0], [0.0, 0.0, 26.89]], "symbols": ["Se", "Se", "Pd", "Pd", "Se", "Se", "Se", "Se", "Pd", "Pd", "Se", "Se", "Se", "Se", "Pd", "Pd", "Se", "Se", "Se", "Se", "Pd", "Pd", "Se", "Se", "Cl", "Cl", "Cl", "Cl", "Cl", "Cl", "Cl", "Cl", "Cl", "Cl", "Cl", "Cl", "Cl", "Cl", "Cl", "Ti", "Ti", "Ti", "Ti", "Ti", "Ti", "Ti", "Ti", "Ti", "Ti", "Ti", "Ti", "Ti", "Ti", "Ti", "C", "C", "C", "C", "C", "C", "C", "C", "C", "C", "C", "C", "C", "C", "C", "Ti", "Ti", "Ti", "Ti", "Ti", "Ti", "Ti", "Ti", "Ti", "Ti", "Ti", "Ti", "Ti", "Ti", "Ti", "C", "C", "C", "C", "C", "C", "C", "C", "C", "C", "C", "C", "C", "C", "C", "Ti", "Ti", "Ti", "Ti", "Ti", "Ti", "Ti", "Ti", "Ti", "Ti", "Ti", "Ti", "Ti", "Ti", "Ti", "Cl", "Cl", "Cl", "Cl", "Cl", "Cl", "Cl", "Cl", "Cl", "Cl", "Cl", "Cl", "Cl", "Cl", "Cl"], "positions_A": [[7.542, 7.589, 19.857], [9.16, 10.513, 19.874], [9.766, 8.278, 19.103], [12.594, 11.192, 19.087], [10.362, 11.876, 18.353], [11.99, 8.95, 18.342], [7.544, 13.432, 19.854], [9.166, 16.356, 19.874], [9.77, 14.12, 19.103], [12.601, 17.041, 19.118], [10.38, 17.729, 18.374], [12.004, 14.794, 18.388], [13.199, 7.591, 19.864], [14.82, 10.51, 19.838], [15.412, 8.273, 19.072], [18.23, 11.197, 19.076], [16.011, 11.881, 18.313], [17.637, 8.953, 18.324], [13.208, 13.416, 19.89], [14.826, 16.351, 19.877], [15.416, 14.116, 19.088], [18.236, 17.044, 19.084], [16.005, 17.714, 18.338], [17.638, 14.804, 18.329], [9.021, 2.306, 15.016], [6.012, 1.522, 15.011], [2.998, 0.752, 15.014], [0.001, -0.03, 14.999], [9.77, 5.418, 14.994], [6.764, 4.647, 15.009], [3.753, 3.868, 15.018], [0.743, 3.09, 14.986], [10.525, 8.542, 15.009], [7.523, 7.756, 15.008], [4.511, 6.99, 15.0], [1.499, 6.206, 15.018], [8.271, 10.88, 15.017], [5.262, 10.099, 15.01], [2.257, 9.326, 15.013], [9.524, 0.512, 13.315], [6.517, 11.425, 13.317], [3.506, 10.647, 13.316], [0.501, 9.866, 13.314], [10.274, 3.629, 13.307], [7.268, 2.85, 13.316], [4.257, 2.072, 13.318], [1.252, 1.292, 13.309], [11.03, 6.748, 13.314], [8.019, 5.97, 13.311], [5.01, 5.189, 13.314], [2.003, 4.412, 13.313], [8.772, 9.087, 13.316], [5.766, 8.308, 13.313], [2.754, 7.53, 13.315], [7.77, 1.034, 12.281], [4.762, 0.255, 12.281], [1.754, 11.167, 12.277], [10.027, 10.388, 12.28], [8.52, 4.151, 12.276], [5.514, 3.372, 12.281], [2.506, 2.595, 12.278], [10.778, 1.811, 12.276], [9.276, 7.271, 12.278], [6.265, 6.49, 12.277], [3.258, 5.713, 12.279], [0.249, 4.932, 12.277], [7.02, 9.609, 12.279], [4.01, 8.83, 12.279], [1.001, 8.05, 12.279], [9.023, 2.335, 11.006], [6.015, 1.556, 11.008], [3.008, 0.777, 11.006], [-0.002, -0.004, 11.006], [9.776, 5.454, 11.005], [6.767, 4.674, 11.006], [3.76, 3.895, 11.007], [0.751, 3.115, 11.005], [10.529, 8.572, 11.007], [7.521, 7.793, 11.006], [4.511, 7.014, 11.006], [1.503, 6.234, 11.006], [8.273, 10.911, 11.007], [5.264, 10.132, 11.007], [2.256, 9.352, 11.006], [9.528, 0.52, 9.734], [6.519, 11.433, 9.734], [3.51, 10.654, 9.734], [0.501, 9.874, 9.734], [10.28, 3.638, 9.734], [7.271, 2.858, 9.734], [4.262, 2.079, 9.734], [1.254, 1.299, 9.734], [11.032, 6.756, 9.734], [8.024, 5.976, 9.734], [5.015, 5.197, 9.734], [2.006, 4.417, 9.734], [8.776, 9.095, 9.734], [5.767, 8.315, 9.734], [2.758, 7.536, 9.734], [7.773, 1.039, 8.696], [4.764, 0.26, 8.696], [1.755, 11.173, 8.696], [10.029, 10.394, 8.696], [8.525, 4.158, 8.696], [5.516, 3.378, 8.696], [2.507, 2.598, 8.696], [10.782, 1.819, 8.696], [9.277, 7.276, 8.696], [6.268, 6.496, 8.696], [3.26, 5.717, 8.696], [0.251, 4.937, 8.696], [7.021, 9.614, 8.696], [4.012, 8.835, 8.696], [1.003, 8.055, 8.696], [9.026, 2.339, 7.0], [6.018, 1.559, 7.0], [3.009, 0.78, 7.0], [0.0, 0.0, 7.0], [9.779, 5.457, 7.0], [6.77, 4.677, 7.0], [3.761, 3.898, 7.0], [0.752, 3.118, 7.0], [10.531, 8.575, 7.0], [7.522, 7.795, 7.0], [4.513, 7.016, 7.0], [1.504, 6.236, 7.0], [8.274, 10.914, 7.0], [5.266, 10.134, 7.0], [2.257, 9.354, 7.0]]}, "structure_after_dft": {"cell_A": [[11.283, 0.0, 0.0], [0.0, 11.693, 0.0], [0.0, 0.0, 26.89]], "symbols": ["Se", "Se", "Pd", "Pd", "Se", "Se", "Se", "Se", "Pd", "Pd", "Se", "Se", "Se", "Se", "Pd", "Pd", "Se", "Se", "Se", "Se", "Pd", "Pd", "Se", "Se", "Cl", "Cl", "Cl", "Cl", "Cl", "Cl", "Cl", "Cl", "Cl", "Cl", "Cl", "Cl", "Cl", "Cl", "Cl", "Ti", "Ti", "Ti", "Ti", "Ti", "Ti", "Ti", "Ti", "Ti", "Ti", "Ti", "Ti", "Ti", "Ti", "Ti", "C", "C", "C", "C", "C", "C", "C", "C", "C", "C", "C", "C", "C", "C", "C", "Ti", "Ti", "Ti", "Ti", "Ti", "Ti", "Ti", "Ti", "Ti", "Ti", "Ti", "Ti", "Ti", "Ti", "Ti", "C", "C", "C", "C", "C", "C", "C", "C", "C", "C", "C", "C", "C", "C", "C", "Ti", "Ti", "Ti", "Ti", "Ti", "Ti", "Ti", "Ti", "Ti", "Ti", "Ti", "Ti", "Ti", "Ti", "Ti", "Cl", "Cl", "Cl", "Cl", "Cl", "Cl", "Cl", "Cl", "Cl", "Cl", "Cl", "Cl", "Cl", "Cl", "Cl"], "positions_A": [[7.533, 7.583, 19.768], [9.134, 10.498, 19.8], [9.763, 8.275, 19.05], [12.598, 11.192, 19.031], [10.37, 11.893, 18.313], [11.98, 8.959, 18.296], [7.533, 13.414, 19.774], [9.141, 16.345, 19.826], [9.762, 14.12, 19.068], [12.61, 17.044, 19.09], [10.395, 17.734, 18.345], [11.992, 14.81, 18.368], [13.226, 7.588, 19.806], [14.829, 10.496, 19.74], [15.418, 8.267, 18.974], [18.225, 11.193, 18.974], [16.014, 11.895, 18.21], [17.634, 8.958, 18.214], [13.231, 13.399, 19.834], [14.834, 16.337, 19.816], [15.418, 14.115, 19.007], [18.232, 17.042, 19.006], [16.007, 17.71, 18.256], [17.634, 14.814, 18.246], [9.021, 2.33, 15.014], [6.011, 1.544, 15.001], [2.997, 0.775, 15.003], [0.002, -0.009, 14.991], [9.769, 5.44, 14.98], [6.763, 4.672, 15.004], [3.754, 3.889, 15.015], [0.743, 3.111, 14.975], [10.522, 8.565, 15.005], [7.522, 7.777, 14.996], [4.509, 7.017, 14.99], [1.497, 6.228, 15.016], [8.269, 10.903, 15.014], [5.26, 10.122, 15.0], [2.256, 9.349, 15.002], [9.524, 0.529, 13.309], [6.517, 11.442, 13.308], [3.506, 10.664, 13.306], [0.5, 9.882, 13.306], [10.274, 3.646, 13.299], [7.268, 2.868, 13.309], [4.258, 2.088, 13.309], [1.252, 1.308, 13.299], [11.029, 6.764, 13.306], [8.02, 5.985, 13.3], [5.01, 5.207, 13.307], [2.003, 4.428, 13.305], [8.772, 9.104, 13.307], [5.766, 8.324, 13.303], [2.753, 7.547, 13.306], [7.77, 1.056, 12.29], [4.762, 0.277, 12.289], [1.754, 11.188, 12.285], [10.027, 10.411, 12.289], [8.52, 4.172, 12.284], [5.514, 3.394, 12.29], [2.506, 2.617, 12.286], [10.778, 1.833, 12.284], [9.276, 7.293, 12.286], [6.264, 6.512, 12.285], [3.258, 5.735, 12.288], [0.249, 4.954, 12.285], [7.02, 9.632, 12.287], [4.009, 8.852, 12.287], [1.001, 8.072, 12.288], [9.024, 2.345, 11.02], [6.016, 1.567, 11.022], [3.009, 0.787, 11.02], [-0.002, 0.007, 11.02], [9.777, 5.464, 11.018], [6.768, 4.684, 11.02], [3.76, 3.906, 11.021], [0.751, 3.126, 11.019], [10.53, 8.583, 11.021], [7.521, 7.803, 11.019], [4.512, 7.024, 11.02], [1.504, 6.244, 11.021], [8.273, 10.921, 11.021], [5.265, 10.142, 11.021], [2.256, 9.362, 11.02], [9.528, 0.52, 9.753], [6.519, 11.433, 9.753], [3.51, 10.654, 9.753], [0.501, 9.874, 9.753], [10.28, 3.638, 9.753], [7.271, 2.858, 9.753], [4.262, 2.079, 9.753], [1.254, 1.299, 9.753], [11.032, 6.756, 9.753], [8.024, 5.976, 9.753], [5.015, 5.197, 9.753], [2.006, 4.417, 9.753], [8.776, 9.095, 9.753], [5.767, 8.315, 9.753], [2.758, 7.536, 9.753], [7.773, 1.039, 8.735], [4.764, 0.26, 8.735], [1.755, 11.173, 8.735], [10.029, 10.394, 8.735], [8.525, 4.158, 8.735], [5.516, 3.378, 8.735], [2.507, 2.598, 8.735], [10.782, 1.819, 8.735], [9.277, 7.276, 8.735], [6.268, 6.496, 8.735], [3.26, 5.717, 8.735], [0.251, 4.937, 8.735], [7.021, 9.614, 8.735], [4.012, 8.835, 8.735], [1.003, 8.055, 8.735], [9.026, 2.339, 7.039], [6.018, 1.559, 7.039], [3.009, 0.78, 7.039], [0.0, 0.0, 7.039], [9.779, 5.457, 7.039], [6.77, 4.677, 7.039], [3.761, 3.898, 7.039], [0.752, 3.118, 7.039], [10.531, 8.575, 7.039], [7.522, 7.795, 7.039], [4.513, 7.016, 7.039], [1.504, 6.236, 7.039], [8.274, 10.914, 7.039], [5.266, 10.134, 7.039], [2.257, 9.354, 7.039]]}}], "run_times": ["starting structure from the learned potential PET-MAD (129 atoms): 32 s on 16 vCPUs (Intel Xeon).", "r²SCAN+rVV10 relaxation in our DFT code (129 atoms): 305 s on 60 vCPUs (AMD EPYC).", "r²SCAN+rVV10 single point in our DFT code (129 atoms): 425 s on 60 vCPUs (AMD EPYC).", "r²SCAN+rVV10 single points on the whole and its two parts in our DFT code (129 atoms): 138 s on 60 vCPUs (Intel Xeon)."]}